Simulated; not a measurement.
{"property": "charge levels of a point defect", "host": "wurtzite AlN", "formula": "AlN", "space_group": "P6_3mc", "defect": "Ca on a site of Al", "symbol": "Ca_Al", "method": "The defects' values and the gaps are calculated by DFT, and not measured. The main ones are the hybrid HSE06's, with PBE0's and r²SCAN's beside them where those were obtained. The program is the DFT code, a plane-wave PAW code, at 420 eV, with one mean-value k-point in each supercell. In every functional the cell is held at r²SCAN's lattice, and the host's sites and the distances between them are r²SCAN's. At each charge r²SCAN relaxed many starts in the small cell (sites, bonds made or broken, spins and random moves), and the best of those in the main cell. HSE06 then relaxed the best few at the charges that might be stable, with further starts where a carrier might settle on one atom. PBE0, whose gap is wider, relaxed HSE06's lowest states again. Charged cells have Kumagai and Oba's correction (Phys. Rev. B 89, 195205), by our own code, with the static permittivity. Band edges are the perfect crystal's in the same functional, a hybrid's from a coarse mesh plus r²SCAN's change to a fine one, and they aren't shifted to the measured gap. As a check of the size, r²SCAN's lowest structures were relaxed again in the large cell. There is no spin–orbit coupling, dispersion term or vibrational energy. Each run's spin is collinear and fixed. Open shells with no net spin were tried only on dangling bonds in a covalent crystal, or where some moments had turned over by themselves. Holes on separate anions were mostly tried only with parallel spins, so their net spin is undecided.", "known_error": "Against 60 measured levels of pairs, most of them in Si and none a deep one in an oxide, this method's HSE06 missed by 0.09 eV on average and by at most 0.42, so close levels or spins may be in the wrong order, and 14 of the 60 came out metastable or at or beyond a band's edge. Against 18 measured binding energies HSE06 missed by 0.21 eV on average and by at most 0.74, nearly always binding too strongly. Other functionals' values weren't checked against measurements. Levels in wide-gap oxides and nitrides are probably less sure, since they move with the share of exact exchange. The large cell moved about 95% of r²SCAN's levels and bindings by 0.09 eV or less, though it tends to move a layered host's further. Searching 61 defects again, with three times the random moves, found a lower state in HSE06 for 5 of them, by 0.2 to 0.5 eV, and at 7 of 183 stable charges.", "definitions": "Each charge has the lowest sites, shape and spin that were found for it, so a level may join states on unlike sites. Levels are thermodynamic. Stable charges, structures and unlabelled values are HSE06's. A level at or just beyond an edge is of a localised state, and may lie inside the real gap, above all where HSE06's is too narrow. Another functional's values are for the same charges, from its own valence band, and may lie outside its own gap. They're left out where no such state was obtained in it, or its lowest isn't counted. A state isn't counted if a carrier has over 30% of its weight spread on the far half of the atoms, so shallow, hydrogen-like levels are missing, and such a donor or acceptor shows as charged across the gap. Nor is one in which the host breaks down at an extreme charge, by joining its anions with more holes than the parts bring or by further atoms leaving their sites, though most that have a milder charge's shape do count, as do most pairs with v_O at +2. Such states weren't searched in full. A state's energy is its cell's less the perfect cell's, with its electrons exchanged at the valence band's top and no reservoir for its atoms. Its nearest atoms are in Å from its middle. An atom's moment is the spin in its share of the cell, which can be a neighbour's dangling bond's. A small v is a vacancy.", "notes_with_values_in_HSE06_unless_they_name_another_method": [], "band_gap_eV": {"HSE06": 5.6, "PBE0": 6.32, "r2SCAN": 4.88}, "stable_charges_in_HSE06": [1, 0, -1], "charge_transition_levels": [{"transition": "(+1/0)", "above_valence_band_eV": {"HSE06": 0.46, "PBE0": 0.83, "r2SCAN": 0.04, "r2SCAN_in_the_large_cell": 0.06}, "below_conduction_band_in_HSE06_eV": 5.14}, {"transition": "(0/-1)", "above_valence_band_eV": {"HSE06": 1.03, "PBE0": 1.4, "r2SCAN": 0.59, "r2SCAN_in_the_large_cell": 0.57}, "below_conduction_band_in_HSE06_eV": 4.57}], "states": [{"method": "HSE06", "charge": 3, "stable_for_fermi_levels_eV": null, "net_spin_μB": 2, "structure": "One Ca lies on a 4-fold site of Al, with 5 N at 2.22 to 2.80 Å. Its largest moments, in μB, are -0.72 on N, 0.72 on N, 0.72 on N, 0.69 on N and 0.10 on Ca. With opposed moments it may be a broken-symmetry stand-in, in which case the true spin state and the gaps to other spins may differ.", "energy_eV": {"HSE06": -1274.594}, "of_which_Kumagai_Oba_correction_eV": 1.96}, {"method": "HSE06", "charge": 2, "stable_for_fermi_levels_eV": null, "net_spin_μB": 3, "structure": "One Ca lies on a 4-fold site of Al, with 5 N at 2.15 to 2.87 Å. Its largest moments, in μB, are 0.74 on N, 0.73 on N, 0.70 on N and 0.15 on Ca.", "energy_eV": {"HSE06": -1275.224}, "of_which_Kumagai_Oba_correction_eV": 0.922}, {"method": "HSE06", "charge": 1, "stable_for_fermi_levels_eV": [0.0, 0.46], "net_spin_μB": 2, "structure": "One Ca lies on a 4-fold site of Al, with 5 N at 2.16 to 2.85 Å. Its largest moments, in μB, are 0.75 on N, 0.75 on N and 0.10 on Ca.", "energy_eV": {"HSE06": -1275.298}, "of_which_Kumagai_Oba_correction_eV": 0.27, "nearest_atoms": ["Ca 0.00 0.00 0.00", "N 0.00 -2.10 -0.52", "N 0.00 -0.06 2.23", "N 1.89 1.02 -0.58", "N -1.89 1.03 -0.58"], "next_state_found": {"method": "HSE06", "higher_by_eV": {"HSE06": 0.05}, "net_spin_μB": 2, "structure": "One Ca lies on a 4-fold site of Al, with 5 N at 2.16 to 2.95 Å. Its largest moments, in μB, are 0.74 on N, 0.71 on N and 0.10 on Ca."}}, {"method": "HSE06", "charge": 0, "stable_for_fermi_levels_eV": [0.46, 1.03], "net_spin_μB": 1, "structure": "One Ca lies on a 4-fold site of Al, with 5 N at 2.18 to 2.91 Å. Its largest moments, in μB, are 0.75 on N.", "energy_eV": {"HSE06": -1274.835}, "of_which_Kumagai_Oba_correction_eV": 0, "nearest_atoms": ["Ca 0.00 0.00 0.00", "N 1.85 0.99 -0.58", "N 0.08 -2.10 -0.58", "N -1.84 1.07 -0.64", "N 0.07 -0.04 2.23"], "next_state_found": {"method": "HSE06", "higher_by_eV": {"HSE06": 0.11}, "net_spin_μB": 1, "structure": "One Ca lies on a 4-fold site of Al, with 4 N at 2.17 to 2.27 Å. Its largest moments, in μB, are 0.72 on N."}}, {"method": "HSE06", "charge": -1, "stable_for_fermi_levels_eV": [1.03, 5.6], "net_spin_μB": 0, "structure": "One Ca lies on a 4-fold site of Al, with 4 N at 2.19 to 2.24 Å.", "energy_eV": {"HSE06": -1273.806}, "of_which_Kumagai_Oba_correction_eV": 0.123, "nearest_atoms": ["Ca 0.00 0.00 0.00", "N -1.80 1.05 -0.65", "N 1.81 1.05 -0.65", "N 0.00 -2.09 -0.65", "N 0.00 0.01 2.24"]}], "search": {"charges_tried": [-3, -2, -1, 0, 1, 2, 3], "r2SCAN_relaxations_in_the_small_cell": 402, "r2SCAN_relaxations_in_the_main_cell": 28, "HSE06_relaxations": 21}, "host_crystal": {"lattice": "relaxed in r²SCAN", "primitive_cell_Å": ["3.1066 0.0000 0.0000", "-1.5533 2.6904 0.0000", "0.0000 0.0000 4.9785"], "atoms_Å": ["Al 0.0000 1.7936 0.0010", "Al 1.5533 0.8968 2.4902", "N 0.0000 1.7936 1.9008", "N 1.5533 0.8968 4.3900"], "static_permittivity_in_r2SCAN_xx_yy_zz": [7.7, 7.7, 9.1], "supercells": {"small": {"atoms": 72, "nearest_image_Å": 9.6}, "main": {"atoms": 160, "nearest_image_Å": 12.4, "matrix": [[-4, 0, 0], [1, -2, 2], [2, 5, 0]], "k_point": [0.188, 0.145, 0.25]}, "large": {"atoms": 320, "nearest_image_Å": 15.9}}}, "run_times": ["search of many r²SCAN relaxations, four at a time, in the small cell, 7 runs (72 atoms): 346 to 995 s each on 16 vCPUs (AMD EPYC).", "r²SCAN relaxation, in the main cell, 29 runs: 26 to 217 s each on 8 vCPUs (AMD EPYC).", "HSE06 band edges, in the primitive cell (4 atoms): 8 s on 32 vCPUs (AMD EPYC).", "r²SCAN band edges, in the primitive cell, 2 runs (4 atoms): 6 to 10 s each on 32 vCPUs (AMD EPYC).", "HSE06 relaxation, in the main cell, 22 runs: 5 to 12 s each on one H100.", "r²SCAN relaxation, in the large cell: 29 s on 32 vCPUs (AMD EPYC).", "r²SCAN relaxation, in the large cell, 5 runs: 5 to 11 s each on one H100.", "PBE0 relaxation, in the main cell, 6 runs: 4 to 9 s each on one H100.", "PBE0 band edges, in the primitive cell (4 atoms): 9 s on 32 vCPUs (AMD EPYC)."]}